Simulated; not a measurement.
{"formula": "Lu2CCl2", "space_group": "R-3m", "property": "dielectric response", "method": {"name": "r²SCAN perturbation theory for the field, and r²SCAN+rVV10 finite displacements for the vibrations, at 0 K", "program": "dft", "known_error": "In our tests against measurements, in r²SCAN, electronic permittivities of main-group and closed-shell compounds were typically 4% too high (65 crystals), and static ones from 20 to 40 were 16% off (20, mostly measured at room temperature)."}, "notes": ["In our tests on crystals that have gaps under 1.5 eV and no Pb or Bi, the electronic permittivity was up to 40% off.", "The indices and the reflectance, at normal incidence, hold well below the gap and above the vibrations, and the polarisability is by Clausius and Mossotti's relation. A single permittivity is a mean over directions, and the single index and the reflectance follow from the mean electronic permittivity. The principal indices are listed lowest first, and the birefringence is their spread.", "Tensors have x along a and y in the plane of a and b, and a Born tensor is that of the atom at its site's listed position, with a row for each direction of the field.", "The listed frequencies are harmonic, at Γ and transverse, with each degenerate set given once. Stability away from Γ wasn't calculated.", "The remaining notes are on the crystal's structure and ground state.", "The gap in r²SCAN+rVV10 is typically 20 to 30% too narrow, by our tests."], "caution": "Some of these results are doubtful; see the notes after them.", "structure": {"cell": {"a": 3.577, "c": 27.098}, "sites": [["Lu", "6c", 0, 0, 0.3809], ["C", "3a", 0, 0, 0], ["Cl", "6c", 0, 0, 0.2223]], "relaxed_in": "r²SCAN+rVV10", "starting_structure": "a calculated one from the Materials Project"}, "values": {"static_permittivity": 21.0, "electronic_permittivity": 6.49, "ionic_permittivity": 14.5, "refractive_index": 2.55, "principal_refractive_indices": [2.003, 2.78, 2.78], "birefringence": 0.777, "reflectance_below_the_gap": 0.19, "electronic_polarisability_Å3_per_formula_unit": 15.5, "static_permittivity_tensor": [[28.8, 0, 0], [0, 28.8, 0], [0, 0, 5.21]], "electronic_permittivity_tensor": [[7.73, 0, 0], [0, 7.73, 0], [0, 0, 4.01]], "born_charges_e": [{"site": "Lu", "mean": 3.46, "tensor": [[4.24, 0, 0], [0, 4.24, 0], [0, 0, 1.91]]}, {"site": "C", "mean": -4.18, "tensor": [[-5.4, 0, 0], [0, -5.4, 0], [0, 0, -1.72]]}, {"site": "Cl", "mean": -1.38, "tensor": [[-1.54, 0, 0], [0, -1.54, 0], [0, 0, -1.04]]}], "infrared_active_frequencies_cm-1": [142, 243, 357, 562], "permittivity_that_each_adds": [8.29, 0.27, 5.79, 0.13], "other_optical_frequencies_cm-1": [92, 156, 159, 280], "highest_polar_longitudinal_frequency_cm-1": 590}, "ground_state": {"method": "r²SCAN+rVV10", "program": "dft", "energy_above_hull_meV_per_atom": 0, "magnetic_order": "none"}, "notes_on_the_results": {"notes": ["The least direct gap is only 1.31 eV in r²SCAN+rVV10, whose gaps are usually too narrow, so the electronic permittivity and the figures that grow with it may be too large. In our tests r²SCAN's ε∞ was 7% above measurement in GaAs, but 29% in Cu₂O, whose band edge has d states.", "Of the 14.5 that the ions add to the mean permittivity, 8.29 comes from the vibration at 142 cm⁻¹ (kinetic energy 80% Cl and 18% Lu) and 5.79 from that at 357 cm⁻¹ (96% C). The polar vibrations' mean frequency, weighted by what each adds and taken over inverse squares, is 177 cm⁻¹.", "The lowest optical vibration's kinetic energy is 85% Lu and 15% Cl, and the highest one's 97% C.", "The structure's symmetry forbids piezoelectricity."]}, "run_times": {"this_property": ["r²SCAN+rVV10 finite-difference Γ-point phonons with their ground state (5 atoms, 338 k-points): 16 s on 16 vCPUs (AMD EPYC).", "r²SCAN DFPT permittivity and Born charges with their ground state (5 atoms, 338 k-points, further k-points of its own for the field's response): 34 s on 16 vCPUs (AMD EPYC).", "Together these used 13 vCPU-minutes."]}}